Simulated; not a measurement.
{"what": "The passage of one Y atom through monolayer h-BN with a single N vacancy.", "series": ["Metals through monolayer h-BN with a single N vacancy (the metal changes)", "Y through openings in monolayer h-BN (the opening changes)"], "method": "Plane-wave PAW DFT in our DFT code, with a smooth cutoff about 510 eV, Gaussian smearing of 0.01 eV, a dipole correction and a search for lower electronic states at each minimum and top. Structures, and every value that names no other method, are from r²SCAN+rVV10 on Γ alone, at its own lattice constant. The values of HSE06+rVV10, rev-vdW-DF2, RPBE are single points at those structures, and not their own minima or saddles. HSE06's rVV10 has our DFT code's own fitted damping. RPBE has no dispersion. The periodic cell is neutral, with one guest, and the sheet free-standing, with no substrate, metal film or field. Energies are static, with no zero-point or thermal terms, and with collinear spin and no spin–orbit coupling.", "search": "The learned potential PET-MAD-S 1.6 proposed the structures: it dropped the atom on up to ten spots of each face (or of one, where they're alike) and put it at 16 random places in the sheet, all within 2.3 Å of the defect's middle, and relaxed 14 ways through, of which 2 had their minima relaxed in DFT. The minima and tops given here were then relaxed in r²SCAN+rVV10, with every atom free and the cell fixed, the tops by a climbing elastic band. The atom was also dropped into the widest channel in r²SCAN+rVV10 itself. The path is the lowest over all those hops, which may be joined through copies by symmetry. Hops that looked far lower than the highest weren't climbed. No path was tried on which the atom stays behind in place of one of the sheet's, so a lower route may exist.", "lab_check": "The barriers are unchecked, as we found no measured one for a metal's passage through a known opening. Against related measurements, mostly on supported sheets or bulk crystals, r²SCAN+rVV10 missed two of our marks. Taking a top under the free atom's energy plus 0.3 eV as passable, it gave 4 of 5 reported outcomes (3 of them inferred with DFT's help), but not the only one that was blocked, Au at bilayer silica. For K on graphene it gave a binding 46% (0.46 eV) stronger, and a height just over 7% lower, than those on graphite, against marks of 25% and 7%. It met our marks on 6 bond lengths in graphene's holes (1.2% off on average; 4 are EXAFS fits of N-doped carbon powders) and on adatoms' sites and magnetism (5 of 6 right, but not Co's site).", "known_errors": "The search can miss a lower path or minimum. A second one, with other random starts and twice the effort, moved 5 of 58 random cases' barriers by over 0.1 eV: one down by 0.4 eV (53%), and four up by 8 to 14%. Another learned potential led DFT to a barrier over 0.1 eV lower in 2 of 27 (by 4 to 5%), and to such a deeper minimum in 1 of 28 (by 7% of its binding). Cells about twice as large moved 10 barriers by 0.05 eV on average (1.5% of their mean, but 45% of the smallest), and their binding energies by up to 7%, though the cases that depend most on the k-mesh weren't among them. In 4 cases VASP, on the same structures, differed by up to 0.02 eV in the barrier (at most 8%) and up to 0.13 eV in the binding energy (29% of that one).", "definitions": "A minimum counts if the guest has pulled none of the sheet's atoms from its place and lies within 3.1 Å of the defect's axis, or else only where no other was found. A landing is the lowest such one that an atom dropped from that side relaxed into, which can lie within the sheet, or at which the proposed paths stopped at over 0.5 Å from the middle on that side, if the way from there has the same top. A barrier is the path's top over that landing, so it leaves out the energy to get away again afterwards. The binding energy is the free atom's and the empty sheet's, less that of the deepest minimum that counts, which needn't lie on the path. A height is over the sheet's middle plane, as that lies about the atom. The solid metal is hcp Y.", "doubts": ["Some of these results are doubtful; see the notes after them."], "empty_sheet": {"cell": "B36N35", "unstrained_lattice_constant_A": 2.499, "faces_are_alike": false, "widest_straight_channel_radius_to_the_nuclei_A": 1.39, "buckling_A": 0.49, "cell_moment_muB": {"r²SCAN+rVV10": 1.0, "HSE06+rVV10": 1.0, "rev-vdW-DF2": 1.0, "RPBE": 1.0}, "highest_filled_and_lowest_empty_level_from_the_upper_vacuum_eV": {"r²SCAN+rVV10": [-3.67, -2.22], "HSE06+rVV10": [-3.92, -2.13]}, "about": "This is the lowest form that was found from starts near the plain cut. One whose atoms have hopped to other sites could be lower.", "largest_move_as_the_opening_relaxed_A": 0.35}, "free_atom_moment_muB": {"r²SCAN+rVV10": 1.0, "HSE06+rVV10": 1.0, "rev-vdW-DF2": 1.0, "RPBE": 1.0}, "outcome": "In r²SCAN+rVV10 the cell's moment is 2 μB at the upper landing and 0 at the top, so the barrier assumes that the spin changes freely on the way.", "energies": {"barrier_from_above_eV": {"r²SCAN+rVV10": 3.41, "HSE06+rVV10": 3.55, "rev-vdW-DF2": 3.36, "RPBE": 3.14}, "barrier_from_below_eV": {"r²SCAN+rVV10": 3.41, "HSE06+rVV10": 3.55, "rev-vdW-DF2": 3.36, "RPBE": 3.14}, "binding_energy_eV": {"r²SCAN+rVV10": 2.41, "HSE06+rVV10": 2.44, "rev-vdW-DF2": 2.43, "RPBE": 1.83}, "top_over_the_free_atom_eV": {"r²SCAN+rVV10": 0.99, "HSE06+rVV10": 1.11, "rev-vdW-DF2": 0.93, "RPBE": 1.32}, "deepest_minimum_over_the_solid_metal_eV": {"r²SCAN+rVV10": 1.92}, "top_over_the_solid_metal_eV": {"r²SCAN+rVV10": 5.33}, "deepest_minimum_over_an_adatom_on_the_perfect_sheet_eV": {"r²SCAN+rVV10": -1.8, "HSE06+rVV10": -1.92, "rev-vdW-DF2": -1.86, "RPBE": -1.88}, "top_over_an_adatom_on_the_perfect_sheet_eV": {"r²SCAN+rVV10": 1.61, "HSE06+rVV10": 1.64, "rev-vdW-DF2": 1.5, "RPBE": 1.26}}, "agreement": {"barrier_from_above": "The 4 functionals span 0.41 eV (12% of r²SCAN+rVV10's value), and agree on the sign.", "binding_energy": "The 4 functionals span 0.61 eV (25% of r²SCAN+rVV10's value), and agree on the sign.", "top_over_the_free_atom": "The 4 functionals span 0.39 eV (39% of r²SCAN+rVV10's value), and agree on the sign."}, "rates": {"about": "log₁₀ of the passages a second of an atom at the upper landing, by Arrhenius's law with an assumed, and not calculated, attempt frequency of 10¹³ per second. It leaves out getting away on the far side, and the atom's leaving by easier ways.", "at_100_C": {"r²SCAN+rVV10": -33.1, "HSE06+rVV10": -34.9, "rev-vdW-DF2": -32.4, "RPBE": -29.4, "spread_in_decades": 5.5}, "at_400_C": {"r²SCAN+rVV10": -12.5, "HSE06+rVV10": -13.6, "rev-vdW-DF2": -12.2, "RPBE": -10.5, "spread_in_decades": 3.1}}, "landing_from_above": {"height_A": 2.15, "nearest_neighbours_A": {"B": [2.43, 2.55], "N": [2.57, 2.75]}, "guest_hirshfeld_moment_muB": 1.27, "guest_bader_charge_e": 1.02, "largest_move_of_a_sheet_atom_A": 0.7, "cell_moment_muB": {"r²SCAN+rVV10": 2.0, "HSE06+rVV10": 2.0, "rev-vdW-DF2": 0.0, "RPBE": 2.0}, "highest_filled_and_lowest_empty_level_from_the_upper_vacuum_eV": {"r²SCAN+rVV10": [-3.4, -2.61], "HSE06+rVV10": [-3.6, -2.56]}}, "landing_from_below": {"height_A": -2.15, "nearest_neighbours_A": {"B": [2.43, 2.55], "N": [2.57, 2.75]}, "guest_hirshfeld_moment_muB": 1.27, "guest_bader_charge_e": 1.02, "largest_move_of_a_sheet_atom_A": 0.46, "cell_moment_muB": {"r²SCAN+rVV10": 2.0, "HSE06+rVV10": 2.0, "rev-vdW-DF2": 0.0, "RPBE": 2.0}, "highest_filled_and_lowest_empty_level_from_the_upper_vacuum_eV": {"r²SCAN+rVV10": [-3.54, -2.74], "HSE06+rVV10": [-3.72, -2.69]}}, "top_of_the_path": {"height_A": -0.53, "nearest_neighbours_A": {"N": [2.24, 2.29, 2.44], "B": [2.28, 2.46, 2.62, 2.72]}, "guest_hirshfeld_moment_muB": 0.0, "guest_bader_charge_e": 1.91, "sheet_bonds_opened": ["B–N from 1.45 to 3.12 Å", "B–N from 1.48 to 3.18 Å"], "largest_move_of_a_sheet_atom_A": 2.32, "cell_moment_muB": {"r²SCAN+rVV10": 0.0, "HSE06+rVV10": 0.0, "rev-vdW-DF2": 0.0, "RPBE": 0.0}, "highest_filled_and_lowest_empty_level_from_the_upper_vacuum_eV": {"r²SCAN+rVV10": [-4.8, -2.75], "HSE06+rVV10": [-5.18, -2.45]}, "energy_of_bending_the_sheet_alone_eV": 11.33}, "path": {"about": "From above to below, in r²SCAN+rVV10. Energies count from the landing from above, and the images' include the smearing's entropy.", "steps": [{"minimum_eV": 0.0, "height_A": 2.15, "nearest_neighbours_A": {"B": [2.43, 2.55], "N": [2.57, 2.75]}}, {"hop": "not climbed, as it looked far lower than the highest"}, {"minimum_eV": 0.01, "height_A": 2.15, "nearest_neighbours_A": {"B": [2.43, 2.6], "N": [2.57, 2.6]}}, {"hop": "not climbed, as it looked far lower than the highest"}, {"minimum_eV": 1.58, "height_A": 1.52, "nearest_neighbours_A": {"N": [2.19, 2.74], "B": [2.25, 2.35, 2.69, 2.73]}}, {"hop": "climbed", "top_eV": 3.41, "images_height_A": [1.52, 1.5, 1.1, 0.53, -0.53, -1.85, -2.04, -1.98, -2.15], "images_eV": [1.58, 1.68, 3.01, 3.23, 3.41, 2.98, 1.53, 0.34, 0.01], "images_cell_moment_muB": [0.0, 0.0, 0.0, 0.0, 0.0, 0.0, 0.0, 0.0, 0.0]}, {"minimum_eV": 0.0, "height_A": -2.15, "nearest_neighbours_A": {"B": [2.43, 2.55], "N": [2.57, 2.75]}}], "crosses_this_far_from_the_axis_A": 0.9}, "structures": {"about": "Cartesian positions in Å, from r²SCAN+rVV10, of the guest and of 24 of the sheet's atoms about its way.", "cell": [[14.996, 0.0, 0.0], [-7.498, 12.987, 0.0], [0.0, 0.0, 14.0]], "empty": ["B -1.09 0.70 0.12", "B -2.47 2.87 -0.01", "N -1.21 2.15 -0.03", "B 1.24 -3.60 -0.13", "B 0.00 -1.43 -0.35", "N 1.23 -2.14 -0.17", "B 1.09 0.70 0.12", "N 2.39 0.00 0.14", "B 0.00 2.91 -0.05", "N 1.21 2.15 -0.03", "N 0.00 4.34 -0.08", "B 2.47 -1.44 0.01", "N 3.73 -2.16 0.04", "B 3.68 0.71 0.12", "B 2.47 2.87 -0.01", "N 3.72 2.15 0.07", "N 2.49 4.32 -0.05", "N -3.73 -2.16 0.03", "B -3.68 0.71 0.12", "N -2.39 0.00 0.14", "N -3.72 2.15 0.07", "B -1.24 -3.60 -0.13", "B -2.47 -1.44 0.00", "N -1.23 -2.14 -0.17"], "landing_from_above": ["Y -0.88 0.71 2.09", "B -1.11 0.45 -0.31", "B -2.44 2.81 -0.13", "N -1.16 2.01 -0.10", "B 1.21 -3.50 -0.15", "B -0.13 -1.24 -0.22", "N 1.17 -2.02 -0.15", "B 1.31 0.76 0.79", "N 2.50 0.02 0.40", "B 0.05 2.84 0.06", "N 1.28 2.17 0.36", "N 0.01 4.29 -0.04", "B 2.46 -1.38 0.09", "N 3.71 -2.13 0.01", "B 3.75 0.74 0.26", "B 2.52 2.89 0.23", "N 3.77 2.18 0.26", "N 2.51 4.33 0.09", "N -3.79 -2.19 0.04", "B -3.74 0.70 -0.02", "N -2.49 -0.04 0.00", "N -3.72 2.14 -0.09", "B -1.26 -3.58 -0.07", "B -2.55 -1.48 0.00", "N -1.29 -2.14 -0.06"], "landing_from_below": ["Y 1.05 0.41 -2.10", "B -1.01 0.74 0.21", "B -2.47 2.88 0.07", "N -1.21 2.18 0.07", "B 1.24 -3.63 -0.23", "B 0.00 -1.51 -0.79", "N 1.24 -2.19 -0.36", "B 0.94 0.74 0.31", "N 2.32 -0.01 0.10", "B -0.01 2.95 0.00", "N 1.21 2.18 0.00", "N 0.00 4.38 -0.03", "B 2.43 -1.46 -0.07", "N 3.71 -2.16 0.03", "B 3.65 0.71 0.12", "B 2.47 2.89 0.02", "N 3.71 2.15 0.09", "N 2.49 4.33 -0.02", "N -3.70 -2.15 -0.01", "B -3.64 0.71 0.15", "N -2.33 -0.01 0.15", "N -3.71 2.15 0.13", "B -1.24 -3.62 -0.26", "B -2.43 -1.44 -0.09", "N -1.23 -2.18 -0.40"], "top_of_the_path": ["Y 0.38 0.77 -0.16", "B -1.31 0.07 -1.53", "B -2.39 2.86 0.28", "N -1.14 2.25 0.70", "B 1.22 -3.61 -0.45", "B -0.15 -1.54 -0.82", "N 1.18 -2.15 -0.64", "B 1.25 1.42 2.33", "N 2.49 0.04 -0.26", "B -0.06 3.08 1.00", "N 1.31 2.41 1.38", "N 0.00 4.48 0.75", "B 2.47 -1.38 -0.43", "N 3.71 -2.15 -0.31", "B 3.70 0.71 0.07", "B 2.57 2.97 0.79", "N 3.73 2.16 0.43", "N 2.52 4.38 0.58", "N -3.79 -2.23 -0.35", "B -3.68 0.70 -0.41", "N -2.50 -0.13 -0.80", "N -3.63 2.12 -0.09", "B -1.28 -3.72 -0.40", "B -2.56 -1.58 -0.57", "N -1.33 -2.31 -0.62"]}, "notes_on_the_results": {"doubts": ["Another proposed path gave no reliable top, and could be lower."]}, "run_times": ["relaxation with r²SCAN+rVV10 in our DFT code (2 atoms): 4 s on 8 vCPUs (AMD EPYC).", "starting structures, relaxed by the learned potential PET-MAD-S 1.6 (71 atoms): 65 s on 4 vCPUs (AMD EPYC).", "r²SCAN+rVV10 relaxations in our DFT code, with searches for lower electronic states, 28 runs (71 to 72 atoms): 63 to 461 s each on 16 vCPUs (AMD EPYC, Intel Xeon).", "a search for resting places and paths, by the learned potential PET-MAD-S 1.6 (72 atoms): 1,573 s on 8 vCPUs (AMD EPYC).", "r²SCAN+rVV10 climbing elastic band in our DFT code, with a search for lower electronic states at its top, 3 runs (72 atoms): 2,266 to 4,342 s each on 16 vCPUs (AMD EPYC, Intel Xeon).", "single points in our DFT code, with searches for lower electronic states, by r²SCAN+rVV10, rev-vdW-DF2, RPBE, 5 runs (1 to 72 atoms): 79 to 236 s each on 16 vCPUs (AMD EPYC, Intel Xeon).", "HSE06+rVV10 single point in our DFT code, started from r²SCAN+rVV10's, with searches for lower electronic states, 5 runs (1 to 72 atoms): 19 to 27 s each on one H200.", "single points in our DFT code, with searches for lower electronic states, by r²SCAN+rVV10 (71 atoms): 78 s on 16 vCPUs (AMD EPYC).", "r²SCAN+rVV10 relaxation of the solid metal in our DFT code (2 atoms): 53 s on 8 vCPUs (AMD EPYC)."]}